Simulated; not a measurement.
{"material": "amorphous SiO₂/largely crystalline HfO₂ with an oxide layer of 75% Po and 25% Lu", "family": "dipole layers between amorphous silica and largely crystalline hafnia", "design": {"dopant": "Lu", "codopant": "Po", "share": 75}, "added_cations_1e14_per_cm2": {"Lu": 1.81, "Po": 5.44}, "method": "Learned potentials made this structure. NEP89 quenched the two films, and PET-MAD relaxed them, and then, with every mass set to 25 u, melted the middle of the stack at 5000 K, held it at 3200 K for 4.5 ps, cooled it to 1400 K in 9 ps and then to 100 K, and relaxed it. r²SCAN at 500 eV (PAW, Γ point, dipole correction) then relaxed it for up to 12 steps, towards 0.12 eV/Å. Atoms tagged 0 stayed where the potentials put them, and those tagged 2 moved as one body. The undoped stacks' and crystalline oxides' values were calculated beforehand in the DFT code, with the same PAW files. A threshold shift is the vacuum step of a blank, which is the same stack with a layer of HfO₂, less this stack's.", "check_against_measurements": "This method missed its check: for six elements, differences between mean shifts were 0.32 V off, where 0.25 was allowed and predicting no change gives 0.44. That supports a large change's direction, and not its size. The other quantities are unchecked. No measured shift was compared for Lu. No measured shift was compared for Po.", "limits": "There is no silicon channel, gate metal or fixed charge, and the layer was put at the interface by hand. The potentials have no explicit long-range electrostatics. PET-MAD's energies favour large dipoles more than r²SCAN's do, so it probably exaggerates differences between layers. The slab's free faces can set its gap. The melt's height is fixed by an assumed volume for each oxide, which the added thickness mostly repeats.", "note": "This is one small glass. Its step scatters from glass to glass by 0.6 to 1.2 V, depending on the layer, so only the mean of many is a prediction. A state's shares are as the DFT code divides it among the atoms, and another division would give other shares.", "zero_of_the_shifts": "The blank only adds HfO₂ to HfO₂, which should shift nothing, yet its vacuum step lies 0.26 ± 0.05 V from that of the stack with no layer, for an unknown cause. So the zero of these shifts is unsure by about that much, and those from the blank were mostly more negative than the measured ones.", "threshold_shift_of_all_cells_V": {"mean": -0.796, "standard_error": 0.071, "cells": 125, "mean_from_the_stack_with_no_layer": -0.527}, "r2SCAN": {"vacuum_step_hafnia_less_silica_eV": -0.871, "slab_gap_eV": 3.367, "highest_filled_state_shares": {"Si": 0.01, "O": 0.82, "Hf": 0.02, "Po": 0.15, "Lu": 0.0}, "lowest_empty_state_shares": {"Si": 0.01, "O": 0.48, "Hf": 0.04, "Po": 0.46, "Lu": 0.01}, "threshold_shift_V": -0.669, "largest_force_left_eV_per_angstrom": 1.179, "dopants": {"Lu": {"effective_coordination_number": 5.16, "oxygen_bond_angstrom": 2.189, "share_of_its_oxygens_on_Si": 0.2, "share_of_its_oxygens_on_Hf": 0.7}, "Po": {"effective_coordination_number": 4.58, "oxygen_bond_angstrom": 2.152, "share_of_its_oxygens_on_Si": 0.17, "share_of_its_oxygens_on_Hf": 0.7}}, "Si_O_Si_bridges": 42, "oxygens_on_one_Si": 12, "O_O_bonds": 0}, "structure_from_the_learned_potentials": {"cell_angstrom": [10.5, 10.5, 30.0], "elements": "Si O Si O O O O Si Si Si O Si Si O O O O O Si O O O Si Si O O Si O O Si Si O Si O O O O O Si O O Si O O O O O Si Si O O O O Si Si O O O O O O Si Si O O O O Si O Si O O O Hf Hf O Hf Hf O Hf Hf O O O O O O O O O Hf Hf Hf O O O O O O O Hf Hf Hf Hf O O O O Hf O O O Hf O O Hf O O O O O Hf O O O O O Hf O O O O Hf O Hf Hf Hf Hf O O O O O Hf O O O O O O Po Po O O O Po Lu O O Po O O O Lu O Po Po", "tags": "11111001000011011001110101010110000100111000010100101100000111001011101122211121121121111122211112121112121211111212221211212212111211111211122111111111111111111111111", "positions_angstrom": [[6.438, 6.927, 9.774], [7.302, 6.29, 16.206], [1.794, 4.263, 10.662], [0.498, 0.582, 12.268], [7.171, 0.391, 9.787], [4.228, 0.771, 6.084], [3.615, 0.023, 8.439], [9.938, 5.836, 10.052], [8.544, 1.323, 6.2], [1.654, 8.799, 6.705], [7.317, 7.693, 6.182], [6.32, 3.353, 6.236], [8.228, 4.922, 16.116], [9.155, 2.12, 11.394], [10.498, 6.438, 8.626], [10.05, 0.925, 17.786], [9.261, 4.356, 9.813], [3.289, 8.769, 6.535], [4.272, 9.977, 7.054], [6.788, 8.402, 10.404], [5.634, 1.624, 15.655], [3.386, 6.924, 14.864], [1.027, 1.058, 5.916], [5.788, 2.976, 9.264], [3.034, 5.487, 8.101], [4.776, 2.007, 10.119], [7.544, 6.204, 6.824], [4.816, 6.966, 9.424], [8.376, 9.32, 8.065], [4.776, 1.386, 11.628], [8.434, 3.473, 10.886], [3.107, 3.1, 7.21], [0.102, 6.146, 7.046], [7.594, 2.522, 5.652], [7.888, 10.376, 5.784], [7.094, 3.043, 10.16], [9.104, 5.886, 6.517], [1.35, 9.315, 8.246], [1.776, 1.371, 11.586], [9.76, 0.016, 9.996], [8.241, 10.152, 12.034], [2.081, 4.222, 7.746], [1.308, 1.248, 7.521], [0.946, 4.78, 6.738], [2.177, 1.953, 5.138], [3.262, 1.102, 12.166], [8.712, 1.345, 7.845], [6.93, 9.88, 11.031], [7.343, 9.203, 6.785], [6.665, 4.953, 6.244], [3.238, 5.054, 10.659], [1.139, 9.95, 5.657], [5.536, 10.393, 11.699], [4.061, 5.537, 9.323], [8.544, 0.18, 8.969], [5.803, 9.532, 7.176], [6.145, 2.661, 7.715], [0.892, 7.412, 6.396], [7.179, 6.339, 8.403], [0.604, 6.626, 15.442], [4.681, 6.278, 17.978], [9.542, 0.565, 11.52], [2.012, 0.276, 8.633], [4.918, 3.121, 5.4], [1.504, 3.703, 9.165], [10.025, 1.533, 5.556], [1.794, 0.861, 10.073], [8.962, 1.184, 18.903], [5.183, 4.439, 9.114], [3.613, 2.255, 5.91], [6.41, 5.922, 11.064], [4.845, 0.426, 18.065], [2.01, 9.646, 23.014], [9.016, 7.974, 24.144], [0.277, 5.538, 22.536], [0.282, 3.751, 21.53], [9.168, 2.623, 21.945], [2.363, 8.149, 20.522], [9.026, 4.548, 23.041], [8.174, 4.781, 19.352], [5.829, 7.393, 20.177], [7.267, 6.729, 24.272], [5.458, 1.762, 20.009], [7.206, 0.974, 21.687], [5.514, 1.582, 23.718], [1.745, 8.243, 16.989], [9.754, 7.997, 18.077], [3.237, 9.04, 13.348], [3.995, 2.943, 17.959], [3.876, 6.412, 20.664], [3.757, 0.247, 23.551], [7.258, 0.246, 23.562], [5.514, 7.983, 24.137], [2.352, 10.08, 18.887], [3.826, 3.665, 21.487], [6.679, 3.937, 18.459], [3.408, 9.699, 15.743], [3.769, 9.169, 24.854], [9.767, 5.912, 20.315], [9.017, 1.578, 23.734], [1.777, 8.417, 14.887], [5.847, 3.181, 14.448], [3.452, 1.257, 19.51], [3.777, 5.541, 22.534], [1.388, 7.374, 13.089], [2.016, 1.582, 23.716], [7.219, 8.652, 20.909], [2.005, 7.075, 22.337], [1.082, 10.412, 17.146], [3.565, 1.044, 21.625], [0.472, 8.626, 20.622], [4.293, 8.92, 20.238], [1.959, 2.652, 21.914], [5.527, 4.555, 23.031], [6.106, 5.15, 13.824], [0.256, 0.244, 23.561], [5.507, 7.074, 22.332], [3.766, 6.727, 24.275], [5.526, 2.3, 12.701], [0.262, 9.164, 24.862], [8.215, 4.244, 12.295], [6.652, 10.468, 19.941], [7.256, 9.167, 24.862], [1.985, 4.89, 17.358], [2.026, 4.552, 23.032], [0.267, 6.723, 24.281], [7.362, 3.534, 21.53], [7.282, 5.539, 22.534], [0.268, 1.243, 21.8], [2.116, 1.482, 16.689], [1.566, 2.985, 11.627], [5.516, 9.647, 23.002], [5.934, 2.333, 17.544], [6.733, 5.639, 20.641], [2.595, 3.303, 16.233], [9.171, 7.912, 20.307], [5.575, 2.667, 21.937], [2.013, 7.978, 24.142], [0.742, 5.447, 10.988], [7.68, 6.86, 18.963], [9.042, 2.586, 19.734], [9.019, 7.071, 22.336], [9.01, 9.642, 23.016], [0.62, 6.651, 17.495], [5.739, 8.554, 16.1], [5.641, 7.727, 13.61], [7.234, 3.6, 15.981], [2.566, 4.986, 13.222], [8.961, 5.059, 14.693], [8.723, 10.298, 19.768], [3.388, 6.832, 12.772], [3.376, 5.045, 18.978], [0.5, 9.826, 15.341], [1.077, 3.701, 15.042], [8.977, 6.762, 10.918], [7.616, 6.152, 12.71], [7.742, 8.041, 17.27], [6.25, 8.846, 18.592], [4.325, 4.043, 15.417], [5.015, 9.584, 14.297], [9.207, 5.019, 17.451], [1.928, 6.722, 19.139], [7.423, 1.098, 18.247], [5.223, 6.194, 15.583], [2.045, 2.502, 19.873], [0.553, 5.246, 13.84], [4.226, 9.031, 17.636]]}, "structure_after_r2SCAN": {"cell_angstrom": [10.5, 10.5, 30.0], "elements": "Si O Si O O O O Si Si Si O Si Si O O O O O Si O O O Si Si O O Si O O Si Si O Si O O O O O Si O O Si O O O O O Si Si O O O O Si Si O O O O O O Si Si O O O O Si O Si O O O Hf Hf O Hf Hf O Hf Hf O O O O O O O O O Hf Hf Hf O O O O O O O Hf Hf Hf Hf O O O O Hf O O O Hf O O Hf O O O O O Hf O O O O O Hf O O O O Hf O Hf Hf Hf Hf O O O O O Hf O O O O O O Po Po O O O Po Lu O O Po O O O Lu O Po Po", "tags": "11111001000011011001110101010110000100111000010100101100000111001011101122211121121121111122211112121112121211111212221211212212111211111211122111111111111111111111111", "positions_angstrom": [[6.455, 6.977, 9.745], [8.145, 6.857, 15.815], [1.829, 4.325, 10.652], [0.56, 0.662, 12.232], [7.23, 0.38, 9.861], [4.228, 0.771, 6.084], [3.615, 0.023, 8.439], [10.015, 5.967, 10.146], [8.544, 1.323, 6.2], [1.654, 8.799, 6.705], [7.317, 7.693, 6.182], [6.32, 3.353, 6.236], [8.981, 5.432, 15.846], [9.163, 2.195, 11.499], [10.498, 6.438, 8.626], [10.774, 1.15, 17.579], [9.186, 4.547, 10.188], [3.289, 8.769, 6.535], [4.272, 9.977, 7.054], [6.82, 8.468, 10.238], [6.906, 1.949, 15.331], [4.407, 7.026, 15.06], [1.027, 1.058, 5.916], [5.828, 2.996, 9.268], [3.034, 5.487, 8.101], [4.792, 2.05, 10.11], [7.544, 6.204, 6.824], [4.827, 6.963, 9.465], [8.376, 9.32, 8.065], [4.822, 1.456, 11.627], [8.325, 3.528, 11.12], [3.107, 3.1, 7.21], [0.102, 6.146, 7.046], [7.594, 2.522, 5.652], [7.888, 10.376, 5.784], [7.135, 3.065, 10.162], [9.104, 5.886, 6.517], [1.35, 9.315, 8.246], [1.84, 1.441, 11.57], [9.812, 0.132, 9.957], [8.367, 10.188, 12.035], [2.081, 4.222, 7.746], [1.308, 1.248, 7.521], [0.946, 4.78, 6.738], [2.177, 1.953, 5.138], [3.31, 1.111, 12.154], [8.712, 1.345, 7.845], [6.999, 9.829, 11.117], [7.343, 9.203, 6.785], [6.665, 4.953, 6.244], [3.293, 5.063, 10.674], [1.139, 9.95, 5.657], [5.633, 10.519, 11.721], [4.078, 5.541, 9.321], [8.544, 0.18, 8.969], [5.803, 9.532, 7.176], [6.145, 2.661, 7.715], [0.892, 7.412, 6.396], [7.179, 6.339, 8.403], [1.404, 6.678, 15.64], [5.462, 6.478, 18.028], [9.597, 0.645, 11.494], [2.012, 0.276, 8.633], [4.918, 3.121, 5.4], [1.484, 3.752, 9.176], [10.025, 1.533, 5.556], [1.841, 0.957, 10.046], [9.761, 1.518, 18.735], [5.223, 4.467, 9.122], [3.613, 2.255, 5.91], [6.628, 6.043, 11.072], [5.54, 0.856, 17.742], [2.952, 9.996, 22.903], [9.958, 8.325, 24.033], [1.218, 5.888, 22.424], [1.192, 4.18, 21.329], [10.081, 2.975, 21.798], [3.254, 8.553, 20.418], [9.967, 4.899, 22.93], [8.932, 5.154, 19.126], [6.671, 7.723, 20.01], [8.208, 7.08, 24.161], [6.257, 1.959, 19.984], [8.159, 1.378, 21.582], [6.456, 1.933, 23.607], [2.553, 8.355, 17.106], [10.566, 8.539, 17.988], [4.049, 8.972, 13.441], [4.844, 3.273, 18.067], [4.808, 6.742, 20.57], [4.699, 0.598, 23.44], [8.2, 0.597, 23.451], [6.455, 8.334, 24.026], [3.187, 10.218, 18.94], [4.766, 4.039, 21.322], [7.481, 4.2, 18.288], [4.108, 9.934, 15.756], [4.71, 9.52, 24.743], [10.657, 6.437, 19.61], [9.958, 1.929, 23.623], [2.623, 8.427, 15.013], [6.532, 3.461, 14.107], [4.267, 1.524, 19.384], [4.718, 5.892, 22.423], [2.27, 7.249, 13.316], [2.957, 1.933, 23.605], [8.101, 8.966, 20.752], [2.947, 7.426, 22.226], [1.814, 10.481, 17.195], [4.394, 1.39, 21.541], [1.334, 9.0, 20.658], [5.251, 9.319, 20.18], [2.864, 2.995, 21.824], [6.468, 4.906, 22.92], [6.197, 5.639, 13.799], [1.197, 0.595, 23.45], [6.449, 7.425, 22.22], [4.708, 7.078, 24.164], [5.521, 2.435, 12.686], [1.204, 9.515, 24.751], [7.842, 4.14, 12.572], [7.509, 10.798, 19.897], [8.198, 9.518, 24.752], [2.728, 5.094, 17.518], [2.967, 4.903, 22.922], [1.208, 7.074, 24.17], [8.273, 3.912, 21.362], [8.223, 5.89, 22.423], [1.192, 1.64, 21.698], [2.898, 1.642, 17.007], [1.663, 3.071, 11.664], [6.457, 9.998, 22.891], [6.707, 2.65, 17.28], [7.746, 6.071, 20.534], [3.293, 3.45, 16.442], [10.07, 8.414, 20.161], [6.516, 3.009, 21.832], [2.954, 8.328, 24.032], [0.848, 5.551, 11.02], [8.269, 7.148, 18.589], [9.922, 2.904, 19.575], [9.961, 7.422, 22.225], [9.952, 9.992, 22.906], [1.306, 6.817, 17.758], [6.503, 8.837, 15.94], [6.763, 8.36, 12.901], [7.719, 4.378, 15.763], [3.437, 4.832, 13.546], [9.704, 5.372, 14.418], [9.579, 10.649, 19.651], [4.276, 6.602, 13.045], [4.17, 5.236, 19.069], [1.349, 9.889, 15.37], [1.712, 3.721, 15.314], [9.194, 7.036, 11.005], [7.833, 6.502, 12.682], [8.553, 8.524, 17.096], [7.086, 9.33, 18.426], [5.148, 3.951, 15.616], [5.746, 9.757, 14.181], [9.907, 5.422, 17.202], [2.736, 7.005, 19.257], [8.191, 1.483, 18.161], [6.026, 6.032, 16.062], [2.936, 2.842, 19.798], [1.371, 5.251, 14.051], [5.042, 9.37, 17.504]]}, "run_times": ["melt and quench of 2 cells with the learned potential PET-MAD, 64 runs (167 atoms): 2,198 to 5,566 s each on 4 vCPUs (AMD EPYC, Intel Xeon).", "r²SCAN relaxation, 126 runs (167 atoms): 464 to 2,508 s each on 16 vCPUs (AMD EPYC, Intel Xeon).", "HSE06 single point, 4 runs (167 atoms): 649 to 1,400 s each on 16 vCPUs (AMD EPYC, Intel Xeon)."]}